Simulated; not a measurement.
{"formula": "FeRh4Zn2Ga", "space_group": "P4/mmm", "property": "magnetic ground state among collinear orders", "method": {"name": "r²SCAN", "program": "dft", "known_error": "On metals of V to Ni other than oxides and halides in our tests, it told rightly whether a magnet has a net moment or is an antiferromagnet in 82 of 96, made strong magnets' net moments 14% too large on average, and gave moments to 13 of 22 that have no magnetic order. Its competing phases and elements may have used any of our builds. Put on one zero, their energies agreed within 0.13 meV per atom in nine of ten, but about one magnetic run in fifty ended in another state."}, "notes": ["The moments are spins alone, and a site's is that within a sphere whose radius is about 0.4 of its atom's shortest bond.", "The polarisation is averaged over about 0.1 eV.", "Moments that are too large can reverse the polarisation's sign, as they do in iron.", "r²SCAN puts the magnetic metals Cr, Fe and Co too low in energy beside many of their compounds, so one that has been made can seem unstable, most of all where that element is among its competing phases.", "In our tests r²SCAN made most magnetic metals' net moments too large, a few by over half. A weak moment can be several times too large, and even a large one may not be real."], "caution": "Some of these results are doubtful; see the notes after them.", "structure": {"cell": {"a": 4.22, "c": 5.978}, "sites": [["Fe", "1a", 0, 0, 0], ["Rh", "4i", 0, 0.5, 0.251], ["Zn", "1b", 0, 0, 0.5], ["Zn", "1c", 0.5, 0.5, 0], ["Ga", "1d", 0.5, 0.5, 0.5]], "relaxed_in": "r²SCAN", "starting_structure": "a calculated one from the Open Quantum Materials Database"}, "values": {"magnetic_order": "ferromagnetic", "kind_of_order_is_decided_in_this_method": true, "net_moment_μB_per_formula_unit": 4.58, "magnetisation_T": 0.5, "site_moments_μB": {"Fe": 3.46, "Rh": 0.34}, "spin_polarisation_at_fermi_level_percent": 14, "list_of_orders": [{"order": "parallel spins", "energy_meV_per_magnetic_atom": 0}, {"order": "spins opposed in none of the Fe–Fe pairs at 4.22 Å and 1/6 at 5.97 Å", "energy_meV_per_magnetic_atom": 4.5}, {"order": "spins opposed in none of the Fe–Fe pairs at 4.22 Å and 1/3 at 5.97 Å", "energy_meV_per_magnetic_atom": 53}, {"order": "spins opposed in half of the Fe–Fe pairs at 4.22 Å and 2/3 at 5.97 Å", "energy_meV_per_magnetic_atom": 88}, {"order": "spins opposed in all of the Fe–Fe pairs at 4.22 Å and none at 5.97 Å", "energy_meV_per_magnetic_atom": 109}]}, "ground_state": {"method": "r²SCAN", "program": "dft", "energy_above_hull_meV_per_atom": 12}, "notes_on_the_results": {"notes": ["By their coarse meshes of k-points, the list's energies can be several meV off.", "This is the lowest state found from nine collinear starts. The list's distances and energies, per Fe, are from rougher runs with fewer k-points, on the structure relaxed from parallel spins. With the two compared states relaxed and with the full k-points, the best other state lies 4.9 meV per Fe higher. The best other state turns over less often than the simplest orders do, as with two layers up and two down, or unevenly, as with one spin in four. Against parallel spins, the lowest of the simplest lies at +50 meV per Fe with the full k-points. The list leaves out further states, from +93 up."]}}